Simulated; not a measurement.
{"formula": "C10H8ClN3O4", "space_group": "P-1", "property": "effective masses", "method": {"name": "r²SCAN+rVV10 without spin–orbit coupling or phonons, as the bare bands' conductivity masses, averaged over each edge's carriers at 300 K", "program": "The DFT code and BoltzTraP2 26.3.1"}, "notes": ["A carrier's mass is the harmonic mean over directions.", "The distance to the next band is the least at one k-point, among the states within 0.1 eV of the edge.", "Values are capped at 50 mₑ. A heavier mass is only rough, and the interpolation's noise can make it far too light.", "Coordinates of k are in the reciprocal axes of the conventional cell."], "caution": "Some of these results are doubtful; see the notes after them.", "values": {"electron_mass_mₑ": 1.9, "electron_masses_by_direction_mₑ": {"at 5° from the normal to the ac plane": 0.97, "at 2° from a": 3.0, "at 5° from the normal to the ab plane": 4.2}, "electron_density_of_states_mass_mₑ": 2.0, "effective_density_of_conduction_states_at_300_K_per_cm3": 7e+19, "conduction_bottom_at": "zone-boundary point k = (0, 0, 0.5)", "distance_to_the_next_conduction_band_eV": 0.05, "hole_mass_mₑ": 4.0, "hole_masses_by_direction_mₑ": {"at 10° from the normal to the ac plane": 1.7, "at 5° from a": 6.8, "normal to the ab plane": "over 50"}, "hole_density_of_states_mass_mₑ": 4.2, "effective_density_of_valence_states_at_300_K_per_cm3": 2.1e+20, "valence_top_at": "Γ", "distance_to_the_next_valence_band_eV": 0.07}, "structure": {"cell": {"a": 6.215, "b": 7.615, "c": 12.516, "alpha": 94.16, "beta": 101.1, "gamma": 112.26}, "sites": [["C", "2i", 0.0217, 0.2532, 0.2387], ["C", "2i", 0.0418, 0.9135, 0.7163], ["C", "2i", 0.1085, 0.2454, 0.4616], ["C", "2i", 0.1379, 0.4267, 0.3111], ["C", "2i", 0.166, 0.1068, 0.7863], ["C", "2i", 0.2337, 0.622, 0.3028], ["C", "2i", 0.2957, 0.6038, 0.4824], ["C", "2i", 0.3314, 0.7314, 0.4091], ["C", "2i", 0.3368, 0.2735, 0.9685], ["C", "2i", 0.4333, 0.2282, 0.0778], ["H", "2i", 0.0148, 0.7466, 0.8491], ["H", "2i", 0.1447, 0.2477, 0.5504], ["H", "2i", 0.2113, 0.3413, 0.9728], ["H", "2i", 0.2903, 0.1323, 0.1107], ["H", "2i", 0.417, 0.8858, 0.4276], ["H", "2i", 0.445, 0.8415, 0.9305], ["H", "2i", 0.4797, 0.3641, 0.9336], ["H", "2i", 0.5323, 0.3622, 0.1362], ["O", "2i", 0.1422, 0.5876, 0.1159], ["O", "2i", 0.208, 0.0929, 0.8928], ["O", "2i", 0.2215, 0.2566, 0.7492], ["O", "2i", 0.3278, 0.876, 0.2116], ["N", "2i", -0.0022, 0.9159, 0.6057], ["N", "2i", 0.1789, 0.4185, 0.4243], ["N", "2i", 0.2343, 0.6993, 0.2044], ["Cl", "2i", 0.3717, 0.6459, 0.622]], "relaxed_in": "r²SCAN+rVV10", "starting_structure": "a measured one from the Crystallography Open Database"}, "ground_state": {"method": "r²SCAN+rVV10", "program": "dft", "energy_above_hull_meV_per_atom": 403, "magnetic_order": "none"}, "notes_on_the_results": {"notes": ["Holes, whose edge lies at Γ: 1.69 mₑ at 10° from the normal to the ac plane, 6.76 at 5° from a and 97 normal to the ab plane, with a harmonic mean of 4.00. Their density-of-states mass, with all bands and valleys, is 4.15 mₑ. At the edge's own wavevector, the next band lies 0.12 eV lower. Among the states within 0.1 eV of the edge, that vertical distance falls to about 0.07 eV.", "The remaining notes are on the crystal's structure and ground state.", "In our tests on crystals of molecules, so narrow a gap in r²SCAN+rVV10 was typically 25 to 40% narrower than HSE06's, which may itself be too narrow."], "on_the_method": {"known_error": "We have no test on crystals of molecules or on bands as narrow as its holes', whose masses depend strongly on the functional, and whose real carriers often hop as small polarons."}}, "run_times": {"this_property": ["r²SCAN+rVV10 single point with band energies, 5 runs (52 atoms, 18 k-points): from 24 s (bands at 58 k-points) to 59 s (bands at 320 k-points) on 16 vCPUs (Intel Xeon), summing to 3.7 min.", "BoltzTraP2, band interpolation and Boltzmann transport (52 atoms, 4 bands, 546 irreducible k-points): 7 s on 4 vCPUs (AMD EPYC).", "Together these used 60 vCPU-minutes."]}}